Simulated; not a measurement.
{"formula": "SiC", "crystal": "4H-SiC", "space_group": "P6_3mc", "property": "how much a point defect lowers the lattice thermal conductivity", "of": {"defect": "Ni between the atoms", "charge": 1, "unpaired_electrons": 1, "masses_amu": {"Ni": 58.7}, "1e20_per_cm3_as_percent_of_the_atoms": 0.1}, "series": ["Defects between the atoms in 4H-SiC, at a charge of +1, as scatterers of heat", "Ni between the atoms in 4H-SiC, at each charge, as a scatterer of heat", "Ni between the atoms in different crystals, at a charge of +1, as a scatterer of heat"], "method": {"programs": "VASP 6.6.1 for the forces, phono3py 4.13 for three-phonon scattering and the Boltzmann equation, FourPhonon 1.3 for four-phonon scattering, and our own scripts for the sum over the three lowest branches, isotope scattering (by Tamura's formula), relaxations, force constants and T-matrix", "steps": ["The defect's spin and starting structure were taken from a separate search of ours in VASP, among several structures. By that search's energies in r²SCAN, set against HSE06's band edges, this is its stable charge for Fermi levels from 0.29 to 0.69 eV above the valence-band top, in a gap of 3.14 eV.", "It was relaxed in r²SCAN in supercells of 72 and 256 sites, and from r²SCAN's structure in HSE06 and in PBEsol in 72, each at that method's own lattice constants, in a uniform background charge, with its spin held. Since one k-point can distort a defect in the small supercell, r²SCAN relaxed it there with 3 symmetric ones, and the force that one alone then leaves was taken out of the other two methods' relaxations. Its distances and stretching constants are given for the large supercell in r²SCAN, and for the small one in the other two. ", "In each of those, force constants were calculated for the guest and its first neighbours, and for any far-moved or spin-bearing atoms and their neighbours, by moves of ±0.02 Å, with symmetry used for equivalent atoms. HSE06 and PBEsol take the change from the small supercell to the large one from r²SCAN. Further out, to about 8 Å, the change in the force constants comes from the defect's strain and the pure crystal's third-order constants.", "Each phonon's rate of scattering is the T-matrix's, which holds to all orders for one defect in an endless crystal (after Mingo and others, 2010). It's averaged over the defect's orientations, multiplied by the concentration, and added to the phonon's other rates. A rate that is given for a frequency is a weighted mean over the phonons within about 12% of it, each scaled to it as the fourth power (or within about 20% and as the square, for the pure crystal's). So near a sharp resonance it can be far from the rate at that very frequency. Mass and bonds interfere, so their separate parts don't add up to the whole. A resonance here is a frequency at which one scattering channel's phase shift rises through an odd multiple of π/2, where that channel scatters as strongly as it can. It may be sharp or very broad, and is counted only if the shift goes on by at least 0.1π before it falls back. The shifts are found with the crystal's spectrum smoothed over about 0.2% of its highest frequency, so a resonance that needs a sharper feature of that spectrum, such as a flat band's edge, isn't counted. In 200 tests on coarser grids of frequencies and wavevectors, 96% gave the same result within 3%. In the others the lowest resonance moved by up to 60%, or was found on only one grid.", "The pure crystal was relaxed in each method, at 0 K and with no thermal expansion. HSE06's was relaxed in r²SCAN with the hybrid's change in the forces and stress added, as found in a supercell of 72 atoms.", "Its harmonic force constants come from moving each atom by ±0.02 Å, in r²SCAN in a supercell of 256 atoms. HSE06's and PBEsol's are those, plus the method's own difference from r²SCAN in 72 atoms. Each supercell has one k-point, away from Γ, and a cutoff of 420 eV. The dipoles' long-range part has VASP's Born charges in PBEsol, and the electronic permittivity in r²SCAN from our DFT code. It's multiplied by 1.02 in HSE06 and 0.92 in PBEsol, as fitted to their distant force constants.", "Its third- and fourth-order constants were fitted to the forces in small, randomly shaken supercells, in r²SCAN and in PBEsol. HSE06 has no fit of its own. It takes r²SCAN's, with the third order multiplied by 1.03, the ratio of the two methods' cubic forces in one shaken supercell.", "The conductivity is the lattice's alone, with three-phonon, four-phonon and natural isotope scattering, and is a mean over directions unless one is named. Relaxation times were summed over a mesh of 3,703 wavevectors, except in the three lowest branches, which our own script summed over 6,000 distinct ones that crowd towards Γ. There the three- and four-phonon rates are interpolated, with the three-phonon ones near Γ calculated on meshes two and four times as fine. For longer waves than were calculated, both are taken to fall as the square of the frequency. What the full solution of the Boltzmann equation adds to the relaxation times' result was taken from a mesh of 1,125 wavevectors, and the tunnelling between branches was added."], "known_error": "This method missed our pass mark against measurements at 300 K. For 11 impurities that give few free carriers, r²SCAN's added thermal resistivity is typically off by a factor of 1.6, either way, where the mark was 1.5. The worst three are off by 2.5 to 3, and the conductivity itself typically by 22%. Of 21 pairs of their samples that differ clearly, 15 are in the right order. A twelfth impurity gave no result. No interstitial is in that check. It's much worse for dopants that give free carriers. For five in Si, 3C-SiC and GaN, the measured added resistivity is typically four times r²SCAN's, and can be far more, probably because the carriers' own scattering is left out. So these values aren't those of a crystal with that many free carriers. The change in the force constants is cut off beyond the nearest atoms, in every method alike. Against r²SCAN's own forces for a frozen sound wave, on ten dopants, that put the bonds' part of the scattering off by about 10% in the middle of the acoustic band, and by a typical factor of 1.5 (2.7 at worst) at the lowest frequencies tested, either way. Against published calculations of 12 defects, r²SCAN's added resistivity is within 40% for nine. For three shallow dopants it's about two to four times smaller than theirs, which we haven't explained."}, "results": {"r²SCAN": {"mean_conductivity_at_300_K_without_free_carriers_W_per_m_K": {"pure": 412, "1e17 per cm³": 410, "1e18 per cm³": 392, "1e19 per cm³": 307, "1e20 per cm³": 152, "1e21 per cm³": 53.1}, "defects_per_cm3_that_lower_it_by": {"a tenth": 2.5e+18, "half": 4.4e+19}, "with_1e20_defects_per_cm3": {"fall_at_300_K_percent": 63, "added_thermal_resistivity_at_300_K_m_K_per_kW": 4.2, "conductivity_at_300_K_with_part_of_the_scattering_W_per_m_K": {"the change of the bonds alone, as if the guest had no mass": 241}, "other_conductivities_W_per_m_K": {"across c, at 300 K": {"pure": 438, "with_defects": 154}, "along c, at 300 K": {"pure": 360, "with_defects": 147}, "at 200 K": {"pure": 898, "with_defects": 238}, "at 400 K": {"pure": 260, "with_defects": 116}, "at 600 K": {"pure": 150, "with_defects": 82.5}, "with boundaries that limit free paths to 20 nm, at 300 K": {"pure": 32.1, "with_defects": 24.3}, "with boundaries that limit free paths to 100 nm, at 300 K": {"pure": 93.8, "with_defects": 49.3}, "with boundaries that limit free paths to 1000 nm, at 300 K": {"pure": 233, "with_defects": 79.3}}, "below_which_half_of_the_heat_is_carried_by_relaxation_times_at_300_K": {"frequency_THz": {"pure": 5.1}, "free_path_nm": {"pure": 700}}, "mean_scattering_rates_of_phonons_at_300_K_per_ns": {"2 THz": {"by_the_defects": 0.87, "by_their_bonds_alone": 0.094, "in_the_pure_crystal": 1.9}, "3 THz": {"by_the_defects": 85, "by_their_bonds_alone": 0.54, "in_the_pure_crystal": 6.6}, "4 THz": {"by_the_defects": 110, "by_their_bonds_alone": 2.3, "in_the_pure_crystal": 6.6}, "6 THz": {"by_the_defects": 150, "by_their_bonds_alone": 23, "in_the_pure_crystal": 22}, "8 THz": {"by_the_defects": 100, "by_their_bonds_alone": 78, "in_the_pure_crystal": 30}, "12 THz": {"by_the_defects": 92, "by_their_bonds_alone": 100, "in_the_pure_crystal": 100}}}, "lowest_resonance": {"frequency_THz": 2.8}, "the_guest's_neighbours": [{"to": "2 C", "distance_Å": 1.94, "stretching_constant_eV_per_Å2": 10.2}, {"to": "1 C", "distance_Å": 1.94, "stretching_constant_eV_per_Å2": 11.8}, {"to": "1 C", "distance_Å": 2.06, "stretching_constant_eV_per_Å2": 6.4}, {"to": "1 Si", "distance_Å": 2.22, "stretching_constant_eV_per_Å2": 6.8}, {"to": "1 Si", "distance_Å": 2.23, "stretching_constant_eV_per_Å2": 7.4}, {"to": "1 Si", "distance_Å": 2.23, "stretching_constant_eV_per_Å2": 6.3}, {"to": "2 Si", "distance_Å": 2.34, "stretching_constant_eV_per_Å2": 4.0}, {"to": "1 Si", "distance_Å": 2.36, "stretching_constant_eV_per_Å2": 3.9}], "principal_stiffnesses_against_moving_that_atom_alone_eV_per_Å2": {"Ni": [10.5, 13.0, 20.7]}}, "HSE06": {"no_result": "In r²SCAN, its distortion in the large supercell is much like that in the small one, but turned or mirrored. So the force constants that HSE06 takes from r²SCAN don't fit its own, and no values are given."}, "PBEsol": {"no_result": "In r²SCAN, its distortion in the large supercell is much like that in the small one, but turned or mirrored. So the force constants that PBEsol takes from r²SCAN don't fit its own, and no values are given."}}, "agreement": "Fewer than two methods gave a result, so there's nothing to compare.", "structure": {"host": {"cell_in_Å": {"r²SCAN": {"a": 3.076, "c": 10.071}, "HSE06": {"a": 3.069, "c": 10.048}, "PBEsol": {"a": 3.079, "c": 10.08}}, "sites_in_r²SCAN": [["Si", "2a", 0.0, 0.0, 0.0], ["Si", "2b", 0.3333, 0.6667, 0.25], ["C", "2a", 0.0, 0.0, 0.1874], ["C", "2b", 0.3333, 0.6667, 0.4381]], "starting_structure": "a calculated one from the Alexandria database"}, "the_guest's_place_in_r²SCAN_as_fractions_of_the_cell": [0.665, 0.335, 0.137], "nearby_atoms_in_r²SCAN_in_Å_from_the_guest_with_x_along_a_and_y_in_the_plane_of_a_and_b": [["Ni", 0.0, 0.0, 0.0], ["C", 0.02, 1.87, 0.49], ["C", -1.61, -0.94, 0.52], ["C", 1.63, -0.93, 0.5], ["C", 0.02, 0.0, -2.06], ["Si", -1.63, 0.9, 1.21], ["Si", -0.02, -1.87, 1.21], ["Si", 1.63, 0.92, 1.21], ["Si", -1.59, -0.93, -1.44], ["Si", 0.01, 1.85, -1.45], ["Si", 1.61, -0.93, -1.45]]}, "notes": {"on all the methods": ["These values are for this defect alone, spread at random, with no clusters or precipitates. The higher concentrations may be far more than the crystal can dissolve.", "A charged defect comes with free carriers or with other defects that balance its charge, and their own scattering is left out, as is any heat that carriers conduct. For a shallow dopant, the free carriers can scatter more than the dopant does.", "The charge's pull on the ions is included only within the supercell. In 16 tests in r²SCAN, carrying it on to 11 Å by Coulomb's law typically raised the added resistivity by about 10% (from −4 to +21%), so it's probably a little low here, unless other charges screen that pull. The rates at the lowest frequencies typically rose by half, and at most nearly threefold, while some others fell. In 56 more tests it moved the lowest resonance by over 10% in about a tenth, and at most by a factor of two.", "Scattering by the defect's spin, or by its hopping between equivalent distortions, is left out.", "Spin–orbit coupling is left out.", "In r²SCAN, the added resistivity at 1e20 per cm³ changes by 3.6% without the finest mesh of wavevectors, by relaxation times.", "The pure crystal's own force constants and scattering rates were calculated once beforehand, in 392 core-hours, which the runs below leave out.", "VASP prints its BRMIX warning once in a charged cell's first, rough run, since that starts from neutral atoms' density. That one is harmless."]}, "run_times": ["r²SCAN relaxation in VASP, 5 runs (73 to 257 atoms): 871 to 11,040 s each on 32 vCPUs (AMD EPYC, Intel Xeon).", "r²SCAN relaxation in VASP (73 atoms): 607 s on 16 vCPUs (AMD EPYC).", "r²SCAN force constants in VASP, 3 runs (73 atoms): 594 to 2,645 s each on 16 vCPUs (AMD EPYC).", "the change in the force constants, and the supercell's stability, 4 runs: 1 to 2 s each on 4 vCPUs (AMD EPYC, Intel Xeon).", "r²SCAN force constants in VASP, 11 runs (257 atoms): 5,182 to 12,106 s each on 32 vCPUs (AMD EPYC, Intel Xeon).", "the T-matrix, and the Boltzmann equation in phono3py, 3 runs: 206 to 282 s each on 16 vCPUs (AMD EPYC, Intel Xeon).", "the scattering's phase shifts, for any resonances, 3 runs: 86 to 87 s each on 16 vCPUs (AMD EPYC).", "HSE06 relaxation in VASP, 3 runs (73 atoms): 2,469 to 3,816 s each on 16 vCPUs (AMD EPYC, Intel Xeon).", "HSE06 single point, with the orbitals' phases, in VASP (73 atoms): 793 s on 16 vCPUs (AMD EPYC).", "HSE06 force constants in VASP, 6 runs (73 atoms): 3,534 to 18,670 s each on 16 vCPUs (AMD EPYC, Intel Xeon).", "PBEsol relaxation in VASP (73 atoms): 555 s on 16 vCPUs (AMD EPYC).", "PBEsol force constants in VASP (73 atoms): 1,762 s on 16 vCPUs (Intel Xeon)."]}